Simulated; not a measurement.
{"formula": "Rb2CuBr5", "space_group": "I4mm", "property": "relaxed structure and formation energy", "method": {"name": "r²SCAN+rVV10", "program": "dft", "known_error": "On compounds with a large volume per atom in our tests, it missed measured formation enthalpies by 0.06 eV per atom and volumes by 1.7% on average. Its competing phases and elements may have used any of our builds. Put on one zero, their energies agreed within 0.13 meV per atom in nine of ten, but about one magnetic run in fifty ended in another state."}, "notes": ["A learned potential took the relaxation's first steps, and DFT finished it. No distortion of lower symmetry was looked for, except any that an order of spins or orbitals brings, so the crystal may be unstable against one.", "The hull is built from a list of measured and predicted phases of these elements, in the same method. Most of those were relaxed by a learned potential and then loosely by DFT, which in a few left the potential's cell as it was.", "In our tests the cohesive energies of 22 transition metals missed by 0.4 eV per atom on average, and a compound carries its elements' errors in proportion.", "A label such as Br1 counts that element's sites, in the structure's order.", "The formation energy is relative to bcc Rb, fcc Cu and solid Br₂.", "Our list of phases has no other structure of this formula, so none was compared."], "caution": "Some of these results are doubtful; see the notes after them.", "values": {"formation_energy_eV_per_atom": -1.151, "energy_above_hull_meV_per_atom": 33, "cohesive_energy_eV_per_atom": 2.8, "band_gap_eV": 0.48, "gap_is_direct": false, "least_direct_gap_eV": 0.57, "density_g_per_cm3": 4.04, "volume_Å3_per_atom": 32.58, "magnetic_order": "none", "dimensions_of_bonding": 3, "is_polar": true, "nearest_neighbours_Å": {"Cu–Br": 2.38, "Rb–Br": 3.52}, "neighbours": {"Rb": "10 Br (4 at 3.52, 4 at 3.55 and 2 at 3.80 Å)", "Cu": "5 Br (4 at 2.38 and 1 at 2.66 Å) [CuBr₅ square pyramid]", "Br1": "1 Cu at 2.66 Å and 4 Rb at 3.80 Å", "Br2": "1 Cu at 2.38 Å and 4 Rb (2 at 3.52 and 2 at 3.55 Å)"}, "lowest_mixture_of_other_formulas": [{"formula": "RbCuBr3", "space_group": "I4/mcm", "share_of_atoms": 0.625, "formation_energy_eV_per_atom": -1.071, "structure_is_from": "OQMD"}, {"formula": "RbBr3", "space_group": "Pnma", "share_of_atoms": 0.25, "formation_energy_eV_per_atom": -1.063, "structure_is_by_analogy": true}, {"formula": "RbBr", "space_group": "Pm-3m", "share_of_atoms": 0.125, "formation_energy_eV_per_atom": -1.985, "structure_is_from": "the Materials Project"}], "energy_above_that_mixture_meV_per_atom": 33}, "structure": {"cell": {"a": 7.497, "c": 9.276}, "sites": [["Rb", "4b", 0, 0.5, 0], ["Cu", "2a", 0, 0, 0.218], ["Br", "2a", 0, 0, 0.931], ["Br", "8c", 0.2227, 0.2227, 0.2529]], "relaxed_in": "r²SCAN+rVV10", "before_relaxation": {"source": "a calculated one from the Alexandria database", "space_group": "I4mm", "cell": {"a": 7.718, "c": 9.498}, "sites": [["Rb", "4b", 0, 0.5, 0], ["Cu", "2a", 0, 0, 0.2189], ["Br", "2a", 0, 0, 0.9251], ["Br", "8c", 0.2188, 0.2188, 0.253]]}}, "notes_on_the_results": {"notes": ["With a gap as narrow as this crystal's, r²SCAN+rVV10 can put the wrong valley lowest, as it does in Ge.", "The RbBr in the mixture lies 3 meV per atom below its usual form, which is in space group Fm-3m (COD 9009737).", "The relaxed crystal is itself among the listed phases, one from Alexandria.", "No moments survive from a start with parallel spins.", "The band gap is indirect, from the zone-boundary point k = (0.5, 0, 0.5) to the zone-boundary point k = (0.5, 0.5, 0.5). The least direct gap lies at Γ. Here k is in the reciprocal axes of the conventional cell.", "In r²SCAN+rVV10, a gap as narrow as this crystal's is often half the real one, or less."]}, "run_times": {"relaxation_and_ground_state": ["The learned potential PET-MAD, first guess at the structure, which DFT may not use (8 atoms): 14 s on 4 vCPUs (AMD EPYC).", "r²SCAN+rVV10 single point, 3 runs (8 atoms): from 8 s (144 k-points) to 11 s (6×6×6 k-mesh) on 4 vCPUs (Intel Xeon 6975P-C), summing to 29 s.", "r²SCAN+rVV10 relaxation (8 atoms, 4×4×4 k-mesh, 5 steps): 13 s on 4 vCPUs (AMD EPYC).", "r²SCAN+rVV10 single point with band energies, 3 runs (8 atoms, 5×5×5 k-mesh): from 9 s (bands at 17 k-points) to 29 s (bands at 62 k-points) on 4 vCPUs, summing to 58 s.", "Together these used 7.6 vCPU-minutes."]}}